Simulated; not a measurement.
{"formula": "VNi14Sn", "space_group": "P4/mmm", "property": "orbital make-up of the electronic states", "method": {"name": "r²SCAN, with Löwdin's projections of the states", "program": "our DFT code", "known_error": "In our tests on 61 crystals, our DFT code and VASP agreed within 0.05 eV on a centre and 1 point on a share nine times in ten, but another choice of orbitals often changes a share by 10 to 60% of itself, and typically moves a centre by 0.1 eV, or by 0.3 for an early metal's d and 0.7 for a metal's p."}, "notes": ["Our DFT code projects the states on free atoms' orbitals, made orthogonal by Löwdin's method, and our own script averages over energy, so counts and shares are approximate.", "A shell's centre is the mean energy of the middle 80% of its filled states, over all its element's atoms, and its marks are the means around their 10% and 90% points. Its count includes its share of the bonds, so a formally empty shell has one too.", "Energies are from the Fermi level, and states are counted down to −12 eV, or −17 for V 3d, Sn 5s and Sn 5p. A shell may have gaps between its marks, so its centre is a mean and needn't be a level. Weight in a distant band can pull a mark far out, and the centre too.", "Densities of states are of both spins, and are converged to about 5%, except beside narrow peaks and in dips. Those at the Fermi level are averaged over about 0.1 eV, so beside a steep edge they take in its tail.", "The rest of the states lies in shells that aren't named, such as most elements' outer s, or in no orbital, as between the atoms. Most metals' empty p shells aren't projected on, so their neighbours' counts and shares take in part of that weight.", "These states are calculated without spin–orbit coupling, which would split Sn 5p.", "The remaining notes are on the crystal's structure and ground state.", "r²SCAN can give a metal moments that are too large, or that the real one lacks, and can choose the wrong order."], "structure": {"cell": {"a": 5.032, "c": 7.051}, "sites": [["V", "1a", 0, 0, 0], ["Ni", "1b", 0, 0, 0.5], ["Ni", "1d", 0.5, 0.5, 0.5], ["Ni", "2e", 0, 0.5, 0.5], ["Ni", "2f", 0, 0.5, 0], ["Ni", "8r", 0.2442, 0.2442, 0.2593], ["Sn", "1c", 0.5, 0.5, 0]], "relaxed_in": "r²SCAN", "starting_structure": "a calculated one from the Alexandria database"}, "values": {"filled_shells": {"V 3d": {"electrons_per_atom": 3.9, "centre_eV": -2.52, "lower_mark_eV": -4.6, "upper_mark_eV": -0.4}, "Ni 3d": {"electrons_per_atom": 8.8, "centre_eV": -2.25, "lower_mark_eV": -4.1, "upper_mark_eV": -0.7}, "Sn 5s": {"electrons_per_atom": 1.4, "centre_eV": -9.27, "lower_mark_eV": -10.7, "upper_mark_eV": -4.0}, "Sn 5p": {"electrons_per_atom": 3.2, "centre_eV": -4.94, "lower_mark_eV": -7.2, "upper_mark_eV": -1.9}}, "states_at_the_fermi_level_per_eV_per_atom": 1.14, "mean_states_per_eV_per_atom_in_ranges_from_the_fermi_level": {"−1.5 to 0 eV": 1.7, "−0.3 to 0 eV": 1.01, "0 to 0.3 eV": 1.13, "0 to 1.5 eV": 0.73}, "shares_at_the_fermi_level_percent": {"Ni 3d": 87, "V 3d": 6, "Sn 5p": 2, "the rest": 5}, "states_at_the_fermi_level_per_eV_per_atom_of_its_element": {"V 3d": 1.12, "Ni 3d": 1.14, "Sn 5s": 0.022, "Sn 5p": 0.29}}, "ground_state": {"method": "r²SCAN", "program": "our DFT code", "energy_above_hull_meV_per_atom": 51, "magnetic_order": "ferrimagnetic"}, "notes_on_the_results": {"notes": ["Within 1.5 eV of the Fermi level the density of states, per eV and atom and averaged over about 0.1 eV, is highest (2.71) at the lower end of that range. Within 1.5 eV of the Fermi level it is lowest (0.39) at the upper end of that range."]}, "run_times": {"this_property": ["Our DFT code, r²SCAN single point with density of states (16 atoms, 245 k-points, 1,690-point k-mesh for the density of states, spin-polarised): 38 s on 16 vCPUs (AMD EPYC)."]}}